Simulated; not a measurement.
{"formula": "YPd9Bi2", "space_group": "P4/mmm", "property": "plasma frequency and Fermi velocity", "method": {"name": "r²SCAN", "program": "The DFT code and BoltzTraP2 26.3.1", "known_error": "In our tests on 28 metals, its plasma frequencies missed the measured ones by 13% in the median and were mostly too high, most of all in the magnets Fe and FeSn, at 1.7 and 2.6 times the measured."}, "notes": ["BoltzTraP2 interpolated the bands from 1656 irreducible k-points. The sums over the Fermi surface are at 300 K, without spin–orbit coupling. The plasma frequency is Drude's, unscreened. All electrons are taken to have one mean free path λ, which isn't calculated. Correlations that make electrons heavier are left out."], "values": {"plasma_frequency_eV": 2.86, "rms_fermi_velocity_1e5_m_per_s": 3.74, "resistivity_times_mean_free_path_1e-16_ohm_m2": 25.1, "lowest_plasma_frequency_eV": 2.16, "highest_plasma_frequency_eV": 3.15, "resistivity_times_mean_free_path_along_best_axis_1e-16_ohm_m2": 20.4, "resistivity_times_mean_free_path_along_worst_axis_1e-16_ohm_m2": 46.0}, "structure": {"cell": {"a": 4.105, "c": 12.246}, "sites": [["Y", "1a", 0, 0, 0], ["Pd", "1c", 0.5, 0.5, 0], ["Pd", "2e", 0, 0.5, 0.5], ["Pd", "2h", 0.5, 0.5, 0.3371], ["Pd", "4i", 0, 0.5, 0.1672], ["Bi", "2g", 0, 0, 0.3318]], "relaxed_in": "r²SCAN", "starting_structure": "a calculated one from the Alexandria database"}, "ground_state": {"method": "r²SCAN", "program": "dft", "energy_above_hull_meV_per_atom": 11, "magnetic_order": "none"}, "notes_on_the_results": {"notes": ["The plasma frequency is 3.15 eV in the ab plane and 2.16 along c, with a root mean square of 2.86. On their own k-mesh, these sums have 0.38 states per eV and atom at the Fermi level.", "The resistivity times λ is 20.4 × 10⁻¹⁶ Ω m² in the ab plane and 46.0 along c, with a harmonic mean of 25.1.", "The remaining notes are on the crystal's structure and ground state.", "Spin–orbit coupling takes the ground state's density of states at the Fermi level from 0.38 to 0.45 per eV per atom."]}, "run_times": {"this_property": ["r²SCAN single point with band energies (12 atoms, 256 k-points, bands at 50 k-points): 27 s on 4 vCPUs (AMD EPYC).", "r²SCAN single point with band energies, 9 runs (12 atoms, 256 k-points): from 14 s (bands at 112 k-points) to 37 s (bands at 828 k-points) on 16 vCPUs (AMD EPYC), summing to 3.9 min.", "BoltzTraP2, band interpolation and Boltzmann transport, 5 runs (12 atoms, 6 bands): from 3 s (50 irreducible k-points) to 16 s (1,656 irreducible k-points) on 4 vCPUs (Intel Xeon), summing to 32 s.", "Together these used 66 vCPU-minutes."]}}